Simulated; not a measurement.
{"formula": "ZnCoTe3O8", "space_group": "C2", "property": "band gap", "method": {"name": "HSE06, without phonons or spin–orbit coupling, but for the values that name the coupling", "program": "dft", "known_error": "In our tests on 44 magnetic insulators of 3d metals, HSE06 missed the measured gap, mostly an edge of absorption, by 0.7 eV on average, and was usually too wide."}, "notes": ["Whether the gap is direct is judged in the zone of the magnetic cell, which is twice as large as the crystal's primitive cell and folds its bands.", "Excitations within a partly filled d shell can absorb light far below this gap.", "That is with the moments along c, and is only an estimate, since a magnet's band edges may be other states in the two methods.", "The remaining notes are on the crystal's structure and ground state.", "r²SCAN+U can choose the wrong magnetic order, or give one to a crystal that really has none."], "values": {"band_gap_eV": 4.1, "gap_type": "direct", "least_direct_gap_eV": 4.1, "band_gap_with_spin_orbit_eV": 4.09, "sizes_of_the_largest_moments_within_atomic_spheres_μB": {"Co": 2.6}}, "structure": {"cell": {"a": 12.734, "b": 5.203, "c": 11.71, "beta": 99.25}, "sites": [["Zn", "4c", 0.2284, 0, 0.0956], ["Co", "4c", 0.2284, 0.5843, 0.5997], ["Te", "2a", 0, 0.651, 0], ["Te", "2b", 0, 0.9392, 0.5], ["Te", "4c", 0.1358, 0.5923, 0.306], ["Te", "4c", 0.1369, 0.9879, 0.8026], ["O", "4c", 0.0798, 0.7145, 0.6059], ["O", "4c", 0.0807, 0.8765, 0.1046], ["O", "4c", 0.113, 0.6774, 0.8888], ["O", "4c", 0.1142, 0.905, 0.3911], ["O", "4c", 0.1945, 0.4114, 0.4405], ["O", "4c", 0.2006, 0.1641, 0.9374], ["O", "4c", 0.2364, 0.2711, 0.7146], ["O", "4c", 0.2383, 0.2971, 0.2206]], "relaxed_in": "r²SCAN+U (U = 2.3 eV on Co)", "starting_structure": "a calculated one from the Materials Project"}, "ground_state": {"method": "r²SCAN+U", "program": "dft", "energy_above_hull_meV_per_atom": 0, "band_gap_eV": 3.3, "band_gap_with_spin_orbit_eV": 3.29, "magnetic_order": "antiferromagnetic"}, "notes_on_the_results": {"notes": ["The gap with spin–orbit coupling is HSE06's, less the 0.01 eV that the coupling takes from the gap in r²SCAN+U on this structure."]}, "run_times": {"this_property": ["HSE06 single point with band energies (52 atoms, 10 k-points, bands at 5 k-points, spin-polarised): 2.2 min on 32 vCPUs (AMD EPYC)."]}}